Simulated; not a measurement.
{"formula": "K5CuSb2", "space_group": "R-3m", "property": "Seebeck coefficient against doping and temperature", "of": {"carriers": "holes"}, "method": {"name": "Boltzmann equation at a constant relaxation time, on HSE06's bands with spin–orbit coupling, as our own script fitted them to its levels and r²SCAN's", "program": "The DFT code and BoltzTraP2 26.3.1", "known_error": "In our only tests with gaps over 1 eV in r²SCAN, on three oxides and TiCoSb, whose gaps reach 2.2 eV, it fell short of all 14 measured coefficients, typically by a third. Our checks add no k-points between the lines that a note describes, so a value can occasionally be off by several times what they show, above all where many bands cross near an edge, as in a supercell."}, "notes": ["Each mass is that of one parabolic band with as many holes and the same conductivity or Seebeck coefficient.", "The values without an axis are for grains of all orientations side by side.", "While one sign of carrier conducts, the coefficient depends on how the relaxation time changes with energy, and not on its length. The second set of values has scattering in proportion to the density of states, which in doped crystals missed measurements by more, nearly always falling short, and sometimes had the wrong sign.", "Doping only moves the Fermi level in the static crystal's bands, which is crude at 10²¹ per cm³. Phonon drag and polarons are left out, and whether the crystal can be so doped or so heated isn't calculated.", "The remaining notes are on the crystal's structure and ground state.", "The gap in r²SCAN+rVV10 is typically 20 to 30% too narrow, by our tests.", "With spin–orbit coupling a gap in r²SCAN+rVV10 is usually too narrow, so it needn't be nearer the real one than the gap without."], "caution": "Some of these results are doubtful; see the notes after them.", "values": {"net_doping_per_cm3": [1e+18, 1e+19, 1e+20, 1e+21], "seebeck_coefficient_microvolt_per_K": {"300 K": [502, 308, 140, 79], "600 K": [645, 448, 262, 127], "900 K": [717, 523, 329, 157]}, "seebeck_coefficient_with_scattering_by_density_of_states_microvolt_per_K": {"300 K": [432, 237, 62, -10], "600 K": [542, 344, 155, 34], "900 K": [547, 421, 229, 79]}, "seebeck_coefficient_by_axis_microvolt_per_K": {"a": {"300 K": [497, 302, 137, 98], "600 K": [653, 457, 274, 146], "900 K": [730, 536, 342, 168]}, "c": {"300 K": [514, 319, 148, 37], "600 K": [625, 427, 236, 71], "900 K": [680, 488, 292, 114]}}, "conductivity_over_relaxation_time_1e18_per_ohm_m_s": {"300 K": [0.021, 0.2, 1.7, 8.5], "600 K": [0.012, 0.12, 1.1, 7.7], "900 K": [0.0087, 0.087, 0.84, 6.7]}, "conductivity_over_relaxation_time_by_axis_1e18_per_ohm_m_s": {"a": {"300 K": [0.022, 0.21, 1.7, 8.8], "600 K": [0.013, 0.13, 1.2, 8.7], "900 K": [0.0096, 0.096, 0.93, 7.9]}, "c": {"300 K": [0.019, 0.19, 1.7, 7.7], "600 K": [0.011, 0.11, 1.0, 5.7], "900 K": [0.007, 0.069, 0.65, 4.3]}}, "undoped_seebeck_coefficient_microvolt_per_K": {"900 K": -695}, "undoped_seebeck_coefficient_with_scattering_by_density_of_states_microvolt_per_K": {"900 K": -751}, "undoped_seebeck_coefficient_by_axis_microvolt_per_K": {"a": {"900 K": -679}, "c": {"900 K": -728}}, "undoped_conductivity_over_relaxation_time_1e18_per_ohm_m_s": {"900 K": 0.0015}, "undoped_conductivity_over_relaxation_time_by_axis_1e18_per_ohm_m_s": {"a": {"900 K": 0.0015}, "c": {"900 K": 0.0015}}, "undoped_carriers_of_each_sign_per_cm3": {"900 K": 1.3e+16}, "fermi_level_below_the_valence_band_top_eV": {"300 K": [-0.09, -0.03, 0.05, 0.18], "600 K": [-0.26, -0.14, -0.01, 0.15], "900 K": [-0.46, -0.28, -0.1, 0.11]}, "conductivity_mass_in_electron_masses": {"300 K": [1.4, 1.4, 1.7, 3.3], "600 K": [2.3, 2.3, 2.5, 3.7], "900 K": [3.2, 3.2, 3.4, 4.2]}, "seebeck_mass_in_electron_masses": {"300 K": [1.1, 1.1, 1.2, 2.8], "600 K": [1.6, 1.6, 1.7, 2.4], "900 K": [1.9, 1.9, 2.0, 2.2]}, "highest_power_factor_over_relaxation_time_1e10_W_per_m_K2_s": {"300 K": 5.3, "600 K": 13, "900 K": 17}, "doping_at_that_power_factor_per_cm3": {"300 K": 1e+21, "600 K": 1e+21, "900 K": 9e+20}, "seebeck_coefficient_at_that_power_factor_microvolt_per_K": {"300 K": 79, "600 K": 127, "900 K": 167}, "with_a_coefficient_of_at_least_100_microvolt_per_K": {"highest_power_factor_over_relaxation_time_1e10_W_per_m_K2_s": {"300 K": 3.4}, "doping_at_that_power_factor_per_cm3": {"300 K": 3e+20}, "seebeck_coefficient_at_that_power_factor_microvolt_per_K": {"300 K": 100}}, "gap_of_these_bands_eV": 1.34}, "structure": {"cell": {"a": 5.892, "c": 27.878}, "sites": [["K", "3a", 0, 0, 0], ["K", "6c", 0, 0, 0.1364], ["K", "6c", 0, 0, 0.2834], ["Cu", "3b", 0, 0, 0.5], ["Sb", "6c", 0, 0, 0.4114]], "relaxed_in": "r²SCAN+rVV10", "starting_structure": "a calculated one from the Materials Project"}, "ground_state": {"method": "r²SCAN+rVV10", "program": "dft", "energy_above_hull_meV_per_atom": 4, "magnetic_order": "none"}, "notes_on_the_results": {"notes": ["The bands are r²SCAN's, corrected by a fit to HSE06's own levels at 40 k-points. Near the edges the fit misses a point that is left out of it by about 4 meV, on average.", "The bands have a gap of 1.34 eV, against a gap of 1.23 eV in r²SCAN with spin–orbit coupling.", "Within 0.3 eV of their top, the valence bands have maxima at the zone-boundary point k = (0, 0, 1.5) (one valley). Here k is in the reciprocal axes of the conventional cell. Valleys with a barrier of under 15 meV between them count as one. Where two bands cross, the interpolation can make the crossing look like a valley.", "The sums count the calculated bands' states within 1.2 eV of the band edges, with BoltzTraP2's limit on the Fermi function's argument (fd._FD_XMAX) set to 60. For the second set, our script finds the mean squared velocity at each energy in bins of 0.005 meV, on up to eight randomly shifted k-meshes.", "BoltzTraP2 interpolated the bands from 173 k-points that symmetry leaves distinct, and misses further points near the edges by about 1 meV. The crystal's lattice planes lie up to 9.3 Å apart, so each k-point near a band edge was put on a line of 16 across the zone, at right angles to those planes. As a check, the sums were repeated with lines of half as many, and with a Fourier series that is smoother from one line to the next, each time with other random shifts. That changes the given tables of Seebeck coefficients and conductivities by 2% or less, with a coefficient's size taken as at least 86 μV/K and at most 500.", "At 900 K and light doping, the undoped crystal's own electrons and holes shrink the second set's values. Those values then hang on the gap.", "The undoped values hang on the gap, and the coefficient above all on the assumption that electrons and holes have the same relaxation time. At 900 K they hold only for a perfect crystal, since a real one's defects can outnumber so few carriers. At 300 and 600 K so few carriers cross the gap that they aren't given.", "The highest power factor is sought among the dopings of 10¹⁷ to 10²¹ per cm³ that give the coefficient the carriers' own sign, and leave the Fermi level within 0.5 eV of the gap. At 300 and 600 K it is still rising at one of those limits. At 300 K its coefficient is under 100 μV/K in size, so the carriers' own conduction of heat would leave a poor thermoelectric.", "The remaining notes are on the crystal's structure and ground state.", "An estimate puts this formula's other structure higher. It rests on a stored DFT result in the DFT code's r²SCAN, shifted by a fit to the scale of the DFT code's r²SCAN+rVV10. Only the shift depends on a structure that a learned potential relaxed."]}, "run_times": {"this_property": ["r²SCAN single point, 2 runs (8 atoms): 8 s (32 k-points) and 15 s (196 k-points) on 4 vCPUs (AMD EPYC).", "r²SCAN single point with band energies, 2 runs (8 atoms, 32 k-points): 7 s (bands at 6 k-points) and 15 s (bands at 39 k-points) on 4 vCPUs (AMD EPYC).", "r²SCAN+SOC single point with band energies, 3 runs (8 atoms, 32 k-points): from 9 s (bands at 22 k-points) to 19 s (bands at 62 k-points) on 16 vCPUs (AMD EPYC), summing to 40 s.", "r²SCAN+SOC single point with band energies (8 atoms, 32 k-points, bands at 4 k-points): 15 s on 4 vCPUs (AMD EPYC).", "Gaussian-process model of a hybrid's correction to the bands, 3 runs: 1 to 2 s each on 4 vCPUs (Intel Xeon), summing to 4 s.", "HSE06+SOC single point with band energies, 2 runs (8 atoms, 16 k-points, light settings): 2.0 min (bands at 16 k-points) and 2.3 min (bands at 20 k-points) on 16 vCPUs (AMD EPYC).", "r²SCAN+SOC single point with band energies (8 atoms, 32 k-points, bands at 119 k-points): 90 s on 16 vCPUs (Intel Xeon).", "BoltzTraP2, band interpolation and Boltzmann transport, 3 runs (8 atoms, 7 bands): from 9 s (173 irreducible k-points) to 12 s (129 irreducible k-points) on 4 vCPUs (AMD EPYC), summing to 33 s.", "BoltzTraP2, band interpolation and search for valleys (8 atoms, 7 bands, 60 irreducible k-points): 2 s on 4 vCPUs (AMD EPYC).", "Together these used 1.8 vCPU-hours."]}}